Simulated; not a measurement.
{"formula": "Ag2BeSiS4", "space_group": "I-4", "property": "point defect", "of": {"defect": "Al on Be's site"}, "method": {"name": "DD-RSH-CAM supercell at one k-point, with the atoms held where r²SCAN left them after a search in PBEsol, and corrected for its size", "program": "VASP 6.6.1, with our DFT code for the band gap and the permittivities, and pydefect 0.10.1 for the correction", "known_error": "Seventeen donors' levels were 0.19 eV from measured ones on average, but the six deeper than 0.1 eV were 0.4 off and the worst 1.7."}, "notes": ["Charges from +1 to −1 were calculated, in a supercell of 48 atoms whose images lie 10.1 Å apart. There, at one mean-value k-point, away from Γ, VASP relaxed eleven defect structures with PBEsol, and then, with r²SCAN, the best at each charge that the defect held. A relaxation stops, often at its first step in the second functional, once it is predicted to gain under 4 meV more in the first or 8 meV in the second, and that gain is counted. One that runs out of steps may have up to 50 meV left. The size correction (after Kumagai and Oba) uses a static permittivity of 8.1 to 8.6 by axis.", "Only the nearest neighbours are listed, so longer bonds may be left out.", "The remaining notes are on the crystal's structure and ground state.", "r²SCAN puts Cu's and Ag's filled d levels too high, so such a compound's gap is typically 0.6 to 1.1 eV too narrow, and can close."], "structure": {"cell": {"a": 5.63, "c": 9.646}, "sites": [["Ag", "2a", 0, 0, 0], ["Ag", "2c", 0, 0.5, 0.25], ["Be", "2b", 0, 0, 0.5], ["Si", "2d", 0, 0.5, 0.75], ["S", "8g", 0.1858, 0.25, 0.6232]], "relaxed_in": "r²SCAN", "starting_structure": "a calculated one from the Alexandria database"}, "values": {"host_band_gap_eV": 3.93, "stable_charges": [1, -1], "transition_levels": [{"charges": "+1/-1", "above_valence_band_eV": 3.51, "below_conduction_band_eV": 0.42}]}, "ground_state": {"method": "r²SCAN", "program": "our DFT code", "energy_above_hull_meV_per_atom": 0, "magnetic_order": "none"}, "notes_on_the_results": {"notes": ["VASP then ran DD-RSH-CAM on three of the defect's structures and on the perfect cell, with the atoms held. Those are the states that were stable in r²SCAN or might become so, and the hybrid hasn't tested any other charge. The valence-band top is the perfect cell's highest level, moved by r²SCAN's step from its k-point to the true top, and the gap of 3.9 eV is DD-RSH-CAM's by our DFT code. DD-RSH-CAM's share of exact exchange falls from 100% at short range to 17% at long range, which is the inverse of the crystal's electronic permittivity, and is half way between at 0.4 Å.", "As the Fermi level rises through the gap, the defect's charge goes from +1 to −1. (+1/−1) lies 3.51 eV above the valence-band top and 0.42 eV below the conduction-band bottom. It takes more than one electron at once (negative U), and there the charge 0 lies 0.20 eV higher.", "Counting from the valence-band top, the study from r²SCAN's energies, in HSE06's gap of 3.4 eV, has (+1/−1) at 3.04 eV. That puts (+1/−1) 0.34 eV below HSE06's conduction-band bottom.", "At a charge of +1, it has 4 S at 2.24 Å, where Be had 4 S at 2.12 Å. At a charge of −1, it has 4 S at 2.33 to 2.70 Å and 1 Ag at 2.52 Å, where Be had 4 S at 2.12 Å, and lies 0.8 Å off the site, and one Ag atom has moved 0.9 Å off its site."]}, "run_times": {"this_property": ["Our DFT code, r²SCAN DFPT permittivity and Born charges with their ground state (8 atoms, 5×5×5 k-mesh, further k-points of its own for the field's response): 11 s on 16 vCPUs (AMD EPYC).", "Our DFT code, RPA@r²SCAN dielectric matrix at one q-point with its ground state (8 atoms, 4 k-points, 638 empty bands, 150 eV screening cutoff): 9 s on 16 vCPUs (AMD EPYC).", "Our DFT code, DD-RSH-CAM single point (8 atoms, 4×4×4 k-mesh): 23 s on 16 vCPUs (AMD EPYC).", "Our DFT code, DD-RSH-CAM's screened stand-in single point with band energies (8 atoms, 4×4×4 k-mesh, bands at 1 k-point): 35 s on 16 vCPUs (AMD EPYC).", "Our DFT code, r²SCAN single point (8 atoms, 4×4×4 k-mesh): 11 s on 4 vCPUs (AMD EPYC 7R43).", "Our DFT code, HSE06 single point with band energies (8 atoms, 4×4×4 k-mesh, bands at 1 k-point): 13 s on 16 vCPUs (AMD EPYC).", "Our DFT code, r²SCAN single point with band energies (8 atoms, 5×5×5 k-mesh, bands at 4 k-points): 7 s on 4 vCPUs (Intel Xeon 6975P-C).", "Our DFT code, r²SCAN DFPT Γ-point phonons, permittivity and Born charges with their ground state (8 atoms, 5×5×5 k-mesh, further k-points of its own for the field's response): 87 s on 4 vCPUs (Intel Xeon Platinum 8488C).", "pydefect, finite-size charge corrections, 18 runs: 2 to 3 s each on 4 vCPUs (AMD EPYC), summing to 41 s.", "Its runs, timed or not, include those on the perfect crystal, and the semilocal search for the defect's structures."]}}